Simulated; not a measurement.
{"formula": "CsLiSO3·2H2O", "space_group": "Cm", "property": "spin–orbit splittings at the band edges", "method": {"name": "r²SCAN with spin–orbit coupling", "program": "dft", "known_error": "In our tests on 11 semiconductors with no atom heavier than tellurium, r²SCAN's split-off energies were typically 5% under the measured ones (in Carrier and Wei, arXiv:cond-mat/0403409), while its gaps are usually too narrow, and its spin splittings have had only one test against measurement (Sakano et al., arXiv:1205.3005)."}, "notes": ["The bands, and so the gap, were made self-consistent with spin–orbit coupling, with no atom moved.", "Coordinates of k are in the reciprocal axes of the conventional cell.", "The remaining notes are on the crystal's structure and ground state.", "The gap in r²SCAN is typically 20 to 30% too narrow, by our tests."], "values": {"r²SCAN_gap_without_the_coupling_eV": 5.01, "r²SCAN_gap_with_the_coupling_eV": 5.01, "valence_top_at": "zone-boundary point k = (1, 0, −0.5)", "conduction_bottom_at": "near k = (0.42, 0, 0)", "valence_spin_splitting_meV": 0, "valence_spin_splitting_coefficient_α_eV_Å": "under 0.05", "conduction_spin_splitting_meV": 7}, "structure": {"cell": {"a": 11.914, "b": 5.655, "c": 4.766, "beta": 108.67}, "sites": [["Cs", "2a", 0, 0, 0], ["Li", "2a", 0.3216, 0, 0.3788], ["H", "2a", 0.5413, 0, 0.4515], ["H", "2a", 0.5417, 0, 0.7859], ["H", "4b", 0.2363, 0.1347, 0.7816], ["S", "2a", 0.7405, 0, 0.2804], ["O", "2a", 0.2247, 0, 0.6454], ["O", "2a", 0.4903, 0, 0.5781], ["O", "2a", 0.6044, 0, 0.1691], ["O", "4b", 0.2763, 0.2841, 0.1341]], "relaxed_in": "r²SCAN", "starting_structure": "a measured one from the Crystallography Open Database"}, "ground_state": {"method": "r²SCAN", "program": "dft", "energy_above_hull_meV_per_atom": 45, "magnetic_order": "none"}, "notes_on_the_results": {"notes": ["Without the coupling, neither edge is a threefold level that lies clear of the other bands, so no split-off energy is given.", "Spins at the valence edge: the band's two branches lie within 1 meV of each other. Near the zone-boundary point k = (1, 0, −0.5) they have no splitting that is linear in k, or one with a coefficient under 0.05 eV Å. The fit gives about 0.011, which is too small to be resolved here.", "Spins at the conduction edge: the band's two branches lie 7.0 meV apart. The edge is a valley away from the k-points at which time reversal makes them meet, so it has no linear coefficient."]}, "run_times": {"this_property": ["r²SCAN+SOC single point with band energies (12 atoms, 60 k-points, with a search for the band edges over many further k-points): 14 s on 16 vCPUs (AMD EPYC)."]}}